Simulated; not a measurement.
{"formula": "BiGa2RuO8", "space_group": "Cmmm", "property": "Bader charges", "method": {"name": "r²SCAN, with Bader's analysis of the density", "program": "our DFT code", "known_error": "In our tests on over 100 crystals, our DFT code's and VASP's mean charges of an element differed by 0.01 e in the median, and by about 0.3 e at most, in perchlorates, where our DFT code's match a calculation with all the electrons."}, "notes": ["Sites are numbered by element in the order of the structure's list, and are given only where an element's atoms differ by 0.05 e or more.", "A Bader charge is not an oxidation state: in a salt it's usually smaller, and in an alloy it also counts how the atoms share the space.", "Our own script averages the atoms' charges, and gives any maximum of the density on a bond between two like atoms of a non-metal or metalloid to those atoms.", "The values leave out spin–orbit coupling.", "The remaining notes are on the crystal's structure and ground state.", "The magnetic orders were compared without spin–orbit coupling, which is strong on Ru, and can change which is lowest.", "r²SCAN can choose the wrong magnetic order, or give one to a crystal that really has none."], "caution": "The crystal's structure or ground state is in some doubt; see the notes after the results.", "values": {"mean_charges_e": {"Bi": 2.58, "Ga": 2.04, "Ru": 2.13, "O": -1.1}, "charges_of_unlike_sites_e": {"O1": -1.21, "O2": -1.04, "O3": -1.07}, "mean_basin_volumes_Å3": {"Bi": 12.7, "Ga": 7.2, "Ru": 9.8, "O": 11.9}}, "structure": {"cell": {"a": 6.454, "b": 6.513, "c": 6.286}, "sites": [["Bi", "2a", 0, 0, 0], ["Ga", "4l", 0, 0.5, 0.2533], ["Ru", "2d", 0, 0, 0.5], ["O", "4g", 0.3192, 0, 0], ["O", "4h", 0.2939, 0, 0.5], ["O", "8n", 0, 0.2005, 0.2694]], "relaxed_in": "r²SCAN", "starting_structure": "a calculated one from the Alexandria database"}, "ground_state": {"method": "r²SCAN", "program": "our DFT code", "energy_above_hull_meV_per_atom": 61, "magnetic_order": "antiferromagnetic"}, "notes_on_the_results": {"notes": ["The remaining notes are on the crystal's structure and ground state.", "Without a U, the gap in r²SCAN of a compound with moments on an open d shell can be several times too narrow."]}, "run_times": {"this_property": ["Our DFT code, r²SCAN single point with Bader charges (24 atoms, 128 k-points, spin-polarised): 21 s on 16 vCPUs (AMD EPYC)."]}}